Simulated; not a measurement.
{"conductor": "W (bcc)", "boundary": "Σ3 (111)[1-10] symmetric tilt boundary", "disorientation_deg": 60.0, "guest": "P", "series": ["The resistance that guests add to the Σ3 (111)[1-10] symmetric tilt boundary of W (bcc)", "The resistance that P adds to conductors' grain boundaries"], "method": "Landauer transmission at zero bias between two semi-infinite perfect crystals, from plane-wave PAW DFT in our DFT code, in r²SCAN, PBEsol, LAK (the meta-GGA of Lebeda, Aschebrock and Kümmel) and PBEsol+SOC (with spin–orbit coupling), all on one structure. The junction's potential comes from a slab of 54 atoms, with about 15 Å or more of each crystal, k-points that span 38 Å or more, a Gaussian smearing of 0.1 eV and no search for lower electronic states. Each crystal's potential comes from a bulk run of its own. The plane waves fade out smoothly around 330 eV in r²SCAN, 330 eV in PBEsol, 570 eV in LAK and 330 eV in PBEsol+SOC. The conductance per area, G, is averaged over the electrons' energies at 300 K, with the atoms at rest, and is summed over 1,449 inequivalent k-points in r²SCAN, which the program refined. With G₁ and G₂ the perfect crystals' ballistic conductances, the specific resistance is 1/G − (1/G₁ + 1/G₂)/2, a formula that takes the arriving electrons' directions to be randomised. 1 fΩ m² is 10⁻¹⁵ Ω m². Those sizes and methods are of the cell with 5.75 guests per nm². The clean boundary has the same cutoffs, in its own repeat.", "structure_found_by": "The clean boundary is flat, ordered and at 0 K. 3,312 trials on interatomic potentials, ranked by the learned potential PET-MAD, proposed its forms. r²SCAN relaxed the best in a periodic bicrystal, whose boundaries are about 14 Å apart, and this is the lowest that ended soundly, or the simplest that ties with it. It was then set between two perfect crystals at r²SCAN's lattice, which were held at the offset of that bicrystal's grains, and r²SCAN relaxed the 20 Å between them again, in a slab with about 7 Å or more of each. At 1.44 guests per nm², a learned potential proposed the guest's sites, r²SCAN relaxed 4 of them, and the lowest sound one was taken. Each denser cell starts from that site in a smaller repeat, with no new search, so it needn't be the lowest form at its coverage, and whether it would form wasn't calculated. Every cell was relaxed as a bicrystal with guests at one of its two boundaries, whose grains could part and slide, and then between perfect crystals as the clean one was. The guests are an ordered array, and not a random one. The dilute guest had no moment over 0.1 μB, so no cell has spin.", "tests": "On 15 ordered grain boundaries in 11 conductors, 25 Å of each crystal in the slab changed the resistance by at most 0.5%. Relaxing a region about 10 Å thicker around each of those boundaries changed its resistance by at most 2%. As a second code, SIESTA with TBtrans repeated 200 of our smaller ordered boundaries in PBEsol, on the same structures and by the same formula. Of those, 95 had a guest, and 183 were drawn at random. It gave no result on 2 more. Our DFT code's whole resistance differed from SIESTA's by a median 1.3%, and by at most 20%. In seven null tests, in which the guest was the host's own atom in a shaken supercell, the resistance came within 1.5% of the clean boundary's, and our margin for a real change is twice that. Without the refined run, what the guests add in the main method moved by a median 0.2% of the clean boundary's resistance, and by at most 3%, in 51 cells of 19 cases. A null test at copper's coherent twin was then 3.6% off, so without that run the margin is 7% at a boundary that reflects under a tenth.", "lab_check": "We found no usable measurement of what a known amount of an impurity adds to a boundary's resistance. On elemental metals' clean boundaries this method missed its lab check, as in earlier studies, since real polycrystals resisted up to several times as much.", "the_dilute_site": {"about": "In r²SCAN, PBEsol and RPBE, on r²SCAN's structures, scaled to each method's lattice, at a fixed length and at 0 K. A negative energy favours the boundary over the guest's lowest site in the bulk. In 20 tests, twice the area moved such an energy by about 0.04 eV on average (3 to 6% of the mean size), and by 0.2 eV at most. The lab check above isn't of these energies.", "sort": "an added atom", "distance_from_the_boundary's_plane_A": 0.0, "segregation_energy_eV": {"r²SCAN": -2.9, "PBEsol": -2.5, "RPBE": -2.51}}, "by_coverage": [{"guests_per_nm2": 1.44, "guests'_spacing_along_their_rows_and_between_those_A": [9.0, 7.7], "doubts": ["Some of these results are doubtful; see the notes after them."], "results": {"r²SCAN": {"specific_resistance_fOhm_m2": 1.43, "conductance_per_fOhm_m2": 0.3828, "perfect_crystal's_ballistic_conductance_per_fOhm_m2": 0.844, "percent_of_channels_reflected": 54.7, "program's_estimate_of_the_k_sum's_error_in_the_conductance_percent": 1.0}, "PBEsol": {"specific_resistance_fOhm_m2": 1.33, "conductance_per_fOhm_m2": 0.4163, "perfect_crystal's_ballistic_conductance_per_fOhm_m2": 0.929, "percent_of_channels_reflected": 55.2, "program's_estimate_of_the_k_sum's_error_in_the_conductance_percent": 0.7}, "LAK": {"specific_resistance_fOhm_m2": 1.68, "conductance_per_fOhm_m2": 0.3295, "perfect_crystal's_ballistic_conductance_per_fOhm_m2": 0.737, "percent_of_channels_reflected": 55.3, "program's_estimate_of_the_k_sum's_error_in_the_conductance_percent": 0.8}, "PBEsol+SOC": {"specific_resistance_fOhm_m2": 1.37, "conductance_per_fOhm_m2": 0.3801, "perfect_crystal's_ballistic_conductance_per_fOhm_m2": 0.791, "percent_of_channels_reflected": 51.9, "program's_estimate_of_the_k_sum's_error_in_the_conductance_percent": 0.8}}, "clean_boundary's_specific_resistance_fOhm_m2": {"r²SCAN": 1.47, "PBEsol": 1.41, "LAK": 1.67, "PBEsol+SOC": 1.44}, "added_resistance_fOhm_m2": {"r²SCAN": -0.04, "PBEsol": -0.08, "LAK": 0.0, "PBEsol+SOC": -0.08}, "added_as_percent_of_the_clean": {"r²SCAN": -3, "PBEsol": -6, "LAK": 0, "PBEsol+SOC": -5}, "agreement": "The change is within our margin of 3% in some of the methods.", "in_r²SCAN": {"guest's_neighbours_within_1.25_times_its_shortest_bonds_A": {"W": [2.25, 2.25, 2.6, 2.6, 2.6]}, "widening_over_the_clean_boundary_A": 0.13, "grains'_slide_from_the_start_A": 0.0, "largest_change_in_a_distance_under_3.5_A_from_the_start_A": 0.03, "guest's_Bader_charge_e": -1.06}, "notes_on_the_results": {"doubts": ["The methods differ by more than twofold on what the guest adds, so its size is unsettled.", "In r²SCAN and PBEsol and LAK and PBEsol+SOC this cell or the clean one lacks the second, refined self-consistent run, so their difference is less sure."]}}, {"guests_per_nm2": 2.87, "guests'_spacing_along_their_rows_and_between_those_A": [4.5, 7.8], "doubts": ["Some of these results are doubtful; see the notes after them."], "results": {"r²SCAN": {"specific_resistance_fOhm_m2": 1.5, "conductance_per_fOhm_m2": 0.3732, "perfect_crystal's_ballistic_conductance_per_fOhm_m2": 0.845, "percent_of_channels_reflected": 55.8, "program's_estimate_of_the_k_sum's_error_in_the_conductance_percent": 0.7}, "PBEsol": {"specific_resistance_fOhm_m2": 1.4, "conductance_per_fOhm_m2": 0.4041, "perfect_crystal's_ballistic_conductance_per_fOhm_m2": 0.931, "percent_of_channels_reflected": 56.6, "program's_estimate_of_the_k_sum's_error_in_the_conductance_percent": 0.8}, "LAK": {"specific_resistance_fOhm_m2": 1.68, "conductance_per_fOhm_m2": 0.3287, "perfect_crystal's_ballistic_conductance_per_fOhm_m2": 0.736, "percent_of_channels_reflected": 55.4, "program's_estimate_of_the_k_sum's_error_in_the_conductance_percent": 0.7}, "PBEsol+SOC": {"specific_resistance_fOhm_m2": 1.56, "conductance_per_fOhm_m2": 0.3538, "perfect_crystal's_ballistic_conductance_per_fOhm_m2": 0.792, "percent_of_channels_reflected": 55.3, "program's_estimate_of_the_k_sum's_error_in_the_conductance_percent": 0.8}}, "clean_boundary's_specific_resistance_fOhm_m2": {"r²SCAN": 1.47, "PBEsol": 1.41, "LAK": 1.67, "PBEsol+SOC": 1.44}, "added_resistance_fOhm_m2": {"r²SCAN": 0.03, "PBEsol": -0.01, "LAK": 0.01, "PBEsol+SOC": 0.12}, "added_as_percent_of_the_clean": {"r²SCAN": 2, "PBEsol": -1, "LAK": 1, "PBEsol+SOC": 8}, "agreement": "The change is within our margin of 3% in some of the methods.", "in_r²SCAN": {"guest's_neighbours_within_1.25_times_its_shortest_bonds_A": {"W": [2.29, 2.29, 2.44, 2.61, 2.75, 2.75, 2.76, 2.76, 2.77]}, "widening_over_the_clean_boundary_A": 0.23, "grains'_slide_from_the_start_A": 0.0, "largest_change_in_a_distance_under_3.5_A_from_the_start_A": 0.16, "guest's_Bader_charge_e": -1.08}, "notes_on_the_results": {"doubts": ["The methods differ by more than twofold on what the guest adds, so its size is unsettled.", "In r²SCAN and PBEsol and LAK and PBEsol+SOC this cell or the clean one lacks the second, refined self-consistent run, so their difference is less sure.", "An atom moved by 0.3 Å in the last relaxation, so this form differs from the bicrystal's."]}}, {"guests_per_nm2": 5.75, "guests'_spacing_along_their_rows_and_between_those_A": [4.5, 3.9], "doubts": ["Some of these results are doubtful; see the notes after them."], "results": {"r²SCAN": {"specific_resistance_fOhm_m2": 1.72, "conductance_per_fOhm_m2": 0.3439, "perfect_crystal's_ballistic_conductance_per_fOhm_m2": 0.846, "percent_of_channels_reflected": 59.3, "program's_estimate_of_the_k_sum's_error_in_the_conductance_percent": 0.8}, "PBEsol": {"specific_resistance_fOhm_m2": 1.56, "conductance_per_fOhm_m2": 0.3794, "perfect_crystal's_ballistic_conductance_per_fOhm_m2": 0.93, "percent_of_channels_reflected": 59.2, "program's_estimate_of_the_k_sum's_error_in_the_conductance_percent": 1.0}, "LAK": {"specific_resistance_fOhm_m2": 1.93, "conductance_per_fOhm_m2": 0.3044, "perfect_crystal's_ballistic_conductance_per_fOhm_m2": 0.737, "percent_of_channels_reflected": 58.7, "program's_estimate_of_the_k_sum's_error_in_the_conductance_percent": 0.8}, "PBEsol+SOC": {"specific_resistance_fOhm_m2": 1.87, "conductance_per_fOhm_m2": 0.3191, "perfect_crystal's_ballistic_conductance_per_fOhm_m2": 0.793, "percent_of_channels_reflected": 59.8, "program's_estimate_of_the_k_sum's_error_in_the_conductance_percent": 0.9}}, "clean_boundary's_specific_resistance_fOhm_m2": {"r²SCAN": 1.47, "PBEsol": 1.41, "LAK": 1.67, "PBEsol+SOC": 1.44}, "added_resistance_fOhm_m2": {"r²SCAN": 0.26, "PBEsol": 0.15, "LAK": 0.25, "PBEsol+SOC": 0.43}, "added_as_percent_of_the_clean": {"r²SCAN": 17, "PBEsol": 11, "LAK": 15, "PBEsol+SOC": 30}, "agreement": "All 4 methods with a value have it raise the resistance, by 11% to 30%.", "in_r²SCAN": {"guest's_neighbours_within_1.25_times_its_shortest_bonds_A": {"W": [2.33, 2.37, 2.43, 2.6, 2.67, 2.69, 2.76, 2.84]}, "widening_over_the_clean_boundary_A": 0.44, "grains'_slide_from_the_start_A": 0.43, "largest_change_in_a_distance_under_3.5_A_from_the_start_A": 0.59, "guest's_Bader_charge_e": -1.05}, "notes_on_the_results": {"doubts": ["From its start at the searched site the grains slid by 0.4 Å, and neighbours' distances changed by up to 0.6 Å. So the boundary has changed its form, and the added resistance includes that.", "The methods differ by more than twofold on what the guest adds, so its size is unsettled.", "In r²SCAN and PBEsol and LAK and PBEsol+SOC this cell or the clean one lacks the second, refined self-consistent run, so their difference is less sure."]}}], "the_boundary": {"about": "In r²SCAN, for the clean boundary in the periodic bicrystal. A bond joins atoms within 3.83 Å. An atom is disturbed if its neighbours lie, as a root mean square, over a tenth of the shortest bond from their places in either grain.", "lattice_constants_A": [3.169, 3.169, 3.169], "energy_J_m2": 2.584, "excess_volume_A3_per_A2": 0.36, "repeat's_area_A2": 17.4, "the_boundary's_plane_is": "a mirror", "disturbed_atoms_per_nm2": 28.7, "net_bonds_missing_per_nm2": 23.0, "shortest_distances_A": {"bicrystal": {"W–W": 2.49}, "bulk": {"W–W": 2.74}}}, "structure_at_5.75_guests_per_nm2": {"guest's_place_among_the_atoms_between_counted_from_0": 10, "repeat_in_the_plane_A": [[4.4816, 0.0, 0.0], [2.2408, 3.8812, 0.0]], "lower_crystal": {"fills_the_heights_below_A": 4.289, "vectors_A": [[2.2408, -3.8812, 0.0], [4.4816, 0.0, 0.0], [2.2408, -1.2937, 0.9148]], "atoms_A": [["W", 4.497, 2.584, 6.576]]}, "atoms_between_A": [["W", 2.254, 1.284, 4.74], ["W", 0.01, -0.013, 5.662], ["W", 4.491, 2.569, 6.564], ["W", 2.246, 1.27, 7.496], ["W", 2.248, 3.852, 8.406], ["W", 4.483, 2.557, 9.305], ["W", 2.246, 1.254, 10.228], ["W", -0.017, -0.04, 11.183], ["W", 4.491, 2.532, 11.999], ["W", 2.142, 1.295, 12.943], ["P", 3.888, 2.884, 14.226], ["W", 4.13, 0.324, 14.622], ["W", 1.898, 1.592, 15.628], ["W", 4.161, 2.872, 16.582], ["W", 4.151, 0.283, 17.437], ["W", 1.908, 1.572, 18.371], ["W", 4.148, 2.86, 19.301], ["W", 4.147, 0.267, 20.202], ["W", 1.904, 1.558, 21.116], ["W", 4.141, 2.847, 22.041], ["W", 4.141, 0.255, 22.946], ["W", 1.897, 1.545, 23.868]], "upper_crystal": {"fills_the_heights_above_A": 24.319, "vectors_A": [[-2.2408, 3.8812, 0.0], [-4.4816, 0.0, 0.0], [-2.2408, 1.2937, 0.9148]], "atoms_A": [["W", 4.135, 2.834, 22.032]]}}, "run_times": ["r²SCAN relaxation between two leads, in our DFT code, 2 runs (37 to 38 atoms): 25 to 238 s each on 16 vCPUs (AMD EPYC, AMD EPYC 9755).", "r²SCAN relaxation of a bicrystal and its third vector, in our DFT code, 2 runs (120 to 121 atoms): 61 to 187 s each on 32 vCPUs (AMD EPYC 9755).", "r²SCAN relaxation between two leads, in our DFT code, 2 runs (75 to 149 atoms): 390 to 405 s each on 32 vCPUs (AMD EPYC, AMD EPYC 9755).", "r²SCAN transmission in our DFT code, 2 runs (107 to 213 atoms): 2,825 to 10,282 s each on 32 vCPUs (AMD EPYC 9755).", "PBEsol transmission in our DFT code, 2 runs (107 to 213 atoms): 1,351 to 8,632 s each on 32 vCPUs (AMD EPYC, AMD EPYC 9755).", "LAK transmission in our DFT code, 2 runs (107 to 213 atoms): 4,452 to 22,762 s each on 32 vCPUs (AMD EPYC, AMD EPYC 9755).", "PBEsol+SOC transmission in our DFT code, 2 runs (107 to 213 atoms): 792 to 2,459 s each on one H100.", "r²SCAN transmission in our DFT code, 2 runs (53 to 54 atoms): 352 to 1,443 s each on 16 vCPUs (AMD EPYC 9755).", "PBEsol transmission in our DFT code, 2 runs (53 to 54 atoms): 243 to 1,338 s each on 16 vCPUs (AMD EPYC 9755, Intel Xeon 6975P-C).", "LAK transmission in our DFT code, 2 runs (53 to 54 atoms): 334 to 1,774 s each on 16 vCPUs (Intel Xeon).", "PBEsol+SOC transmission in our DFT code, 2 runs (53 to 54 atoms): 1,162 to 2,301 s each on 32 vCPUs (AMD EPYC, Intel Xeon).", "r²SCAN relaxation of a bicrystal and its third vector, in our DFT code, 4 runs (30 to 61 atoms): 9 to 255 s each on 16 vCPUs (AMD EPYC, AMD EPYC 9755, Intel Xeon, Intel Xeon 6975P-C)."]}